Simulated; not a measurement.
{"material": "Mo on InAlP₂(110)", "family": "semiconductors under one contact", "design": {"semiconductor": "InAlP2", "face": "(110)", "contact": "Mo"}, "name": "Mo on InAlP₂(110)", "semiconductor": "InAlP2", "semiconductor_face": "(110)", "contact": "Mo", "contact_structure": "bcc", "contact_space_group": "Im-3m", "spin": "none, so any magnetic order is left out", "terminating_element": null, "segregated_element": null, "method": "Periodic cells of alternating semiconductor and contact, each with two interfaces and its own orientation of the contact, which takes the strain. The learned potential PET-MAD chose each cell's endings and arrangement. Our DFT code then relaxed all but the semiconductor's middle in r²SCAN (PAW, 480 eV). A barrier joins r²SCAN's Fermi level to the bulk's HSE06 band edges through the electrostatic potential in that middle, with spin–orbit coupling in the valence edge. It and the interface energy are means of the cell's two interfaces. The interface energy is against the bulk semiconductor and the strained contact, whose strain energy is the learned potential's, at the chemical potentials given, which are in the middle of any range that is left free, and against the pure element for any added atoms. That with no reservoir has each cell at the potentials that favour it least, of those that the two crystals allow with the difference between the two mixed elements held as given. A relaxation has settled once its forces are under 0.12 eV/Å and the next step promises under 0.03 eV, or once they are under 0.35 eV/Å and two steps have gained under 0.03 eV.", "check_against_measurements": {"summary": "The calculated electron barriers were compared with 84 published values, for cleanly laid metals and a few silicides on 16 semiconductors, and their difference between two semiconductors under one contact was 0.42 eV off (root mean square), or 0.38 eV without two partly finished cases. Diamond, SiC, GaN and ZnO were then set aside, as their barriers had been 0.6 to 1.2 eV off in separate checks of changing the contact, and on the other eleven it was 0.30 eV off, against 0.58 eV for predicting none, with barriers that were 0.16 eV too low on average, and nearly 0.4 eV on ZnS, ZnTe and CdTe. The difference between two contacts on one III–V crystal was worse than predicting none, and so was that between two nitrides or other such compounds on Si or Ge. On Ge, counting a later comparison, six of the seven contacts that were calculated under 0.35 eV measure 0.49 to 0.60. The ordered alloys, InAs, GaSb, AlSb, AlP, BP, BAs, BeTe, CdSe, the polar faces of CdS, compound contacts on any of these but Si and Ge, hole barriers, interface energies and the effect of changing the face are unchecked.", "properties": {"electron barrier": {"bar": "missed, with an error in a change of 0.42 eV, against a bar of 0.40 and 1.50 for predicting no change, once two partly finished cases are counted", "least_change_taken_as_resolved": "0.45 eV"}}, "failed": {"a barrier's change between two contacts on one III–V crystal": "an error in a change of 0.22 eV, against a bar of 0.40 and 0.17 for predicting no change", "a barrier's change between two nitrides or other such compounds on Si or Ge": "an error in a change of 0.36 eV, against a bar of 0.40 and 0.26 for predicting no change"}}, "notes": ["every interface is clean and at 0 K; the search lets the outer 3 to 4 Å of each crystal mix, which for a reactive metal can take up most or all of the contact, as that may be only 11 Å thick", "the search is short and can miss the lowest arrangement, and the barriers have no image lowering or band bending", "the k-mesh is shifted to leave out the zone's centre, so states at a band's very edge aren't sampled; a negative barrier means that the Fermi level lies in the band, and its size is rough", "VASP supplied the band edges' small steps from the k-mesh to the true extrema, and the spin–orbit shift", "the two mixed elements' chemical potentials differ as the energies of formation of InP and AlP do, or as nearly as the contact allows", "InAlP₂ is an ordered crystal, which stands for the alloy with equal parts"], "caution": "Some of these results are doubtful; see the notes after them.", "electron_barrier_eV": 0.97, "hole_barrier_eV": 1.26, "hse06_band_gap_eV": 2.23, "interface_energy_J_per_m2": 1.02, "interface_energy_with_no_reservoir_J_per_m2": 1.19, "values_are": "means over the cells", "cells_without_a_result": 0, "barrier_standard_error_eV": 0.08, "barrier_standard_error_is": "from the 0.14 eV by which such a contact's cells usually scatter", "chemical_potentials_against_the_elements_eV": {"In": -0.36, "Al": -1.1, "P": -0.36, "Mo": 0.0}, "cells": [{"contact_face": "(100)", "contact_strains_percent": [4.1, -1.8], "area_angstrom2": 91.3, "formula": "Al30In28Mo72P63", "electron_barrier_eV": 1.04, "hole_barrier_eV": 1.19, "interface_energy_J_per_m2": 0.96, "rough_electron_barriers_at_the_semiconductors_upper_and_lower_faces_from_the_field_in_its_middle_eV": [1.1, 0.98], "k_mesh": [4, 4, 1], "largest_force_eV_per_angstrom": 0.072, "relaxation_settled": true, "thickest_mixed_layer_angstrom": 0.0, "contact_atoms": 72, "contact_atoms_over_3.6_angstrom_from_the_semiconductors": 36, "structure_from_the_learned_potential": {"lattice_angstrom": [[8.024, 5.692, 0.0], [-8.024, 5.692, 0.0], [0.968, 4.331, 42.296]], "species": ["Mo", "Mo", "Mo", "Mo", "Mo", "Mo", "Mo", "Mo", "Mo", "Mo", "Mo", "Mo", "Mo", "Mo", "Mo", "Mo", "Mo", "Mo", "Mo", "Mo", "Mo", "Mo", "Mo", "Mo", "Mo", "Mo", "Mo", "P", "P", "P", "P", "P", "P", "Al", "Al", "Al", "In", "In", "P", "In", "In", "P", "P", "P", "P", "Al", "P", "P", "P", "Al", "Al", "Al", "In", "In", "In", "In", "P", "P", "P", "P", "Al", "P", "Al", "P", "Al", "P", "Al", "P", "In", "In", "In", "In", "P", "P", "P", "P", "Al", "P", "Al", "P", "Al", "P", "Al", "P", "In", "In", "In", "In", "P", "P", "P", "P", "Al", "P", "Al", "P", "Al", "P", "Al", "P", "In", "In", "In", "In", "P", "P", "P", "P", "Al", "P", "Al", "P", "Al", "P", "Al", "P", "P", "P", "P", "P", "In", "In", "In", "In", "Al", "Al", "Al", "P", "P", "Al", "P", "P", "In", "P", "P", "P", "In", "In", "In", "Al", "Al", "Al", "P", "P", "P", "P", "P", "P", "Mo", "Mo", "Mo", "Mo", "Mo", "Mo", "Mo", "Mo", "Mo", "Mo", "Mo", "Mo", "Mo", "Mo", "Mo", "Mo", "Mo", "Mo", "Mo", "Mo", "Mo", "Mo", "Mo", "Mo", "Mo", "Mo", "Mo", "Mo", "Mo", "Mo", "Mo", "Mo", "Mo", "Mo", "Mo", "Mo", "Mo", "Mo", "Mo", "Mo", "Mo", "Mo", "Mo", "Mo", "Mo"], "cartesian_positions_angstrom": [[1.948, 4.879, -18.826], [6.41, 5.528, -18.829], [-3.402, 8.69, -18.812], [1.055, 9.319, -18.807], [-0.716, 6.779, -18.813], [-2.497, 4.247, -18.805], [0.166, 2.358, -18.793], [-5.186, 6.158, -18.793], [3.736, 7.41, -18.785], [-1.167, 8.996, -17.308], [-4.727, 3.94, -17.284], [2.39, 2.676, -17.285], [1.514, 7.109, -17.27], [-2.068, 2.054, -17.268], [-2.97, 6.466, -17.261], [4.171, 5.211, -17.243], [-0.256, 4.563, -17.219], [-7.416, 5.845, -17.204], [1.984, 4.899, -15.725], [6.363, 5.521, -15.73], [-3.414, 8.631, -15.687], [-0.731, 6.868, -15.686], [-2.532, 4.265, -15.673], [1.131, 9.214, -15.669], [0.163, 2.309, -15.64], [-5.188, 6.137, -15.613], [3.708, 7.511, -15.588], [-1.167, 9.093, -14.653], [-2.911, 6.455, -14.617], [2.358, 2.696, -14.587], [-2.049, 1.975, -14.516], [-4.714, 4.031, -14.508], [1.488, 7.004, -14.448], [-0.21, 4.693, -14.251], [4.173, 5.25, -14.219], [-7.519, 5.641, -14.141], [1.868, 8.276, -12.059], [-1.853, 8.784, -12.081], [-4.142, 4.144, -12.081], [2.085, 2.927, -12.013], [-2.064, 2.718, -12.01], [4.078, 4.519, -11.931], [0.221, 10.263, -11.924], [-0.056, 4.29, -11.913], [-2.023, 6.99, -10.225], [-4.037, 5.632, -10.178], [-5.957, 7.018, -10.052], [1.964, 6.893, -9.962], [6.05, 6.95, -9.964], [-0.054, 5.66, -9.999], [4.034, 5.712, -9.922], [0.074, 11.426, -9.92], [-2.007, 8.472, -8.091], [2.022, 8.55, -8.023], [2.021, 2.859, -8.015], [-2.023, 2.862, -8.002], [-4.005, 4.435, -8.077], [-0.013, 4.386, -8.001], [-0.004, 10.057, -7.992], [4.04, 4.369, -7.984], [-4.012, 5.692, -6.018], [2.006, 6.986, -6.018], [-8.024, 5.692, -6.018], [-2.006, 6.986, -6.018], [0.0, 5.692, -6.018], [6.018, 6.986, -6.018], [4.012, 5.692, -6.018], [-6.018, 6.986, -6.018], [2.006, 8.538, -4.012], [-2.006, 8.538, -4.012], [-2.006, 2.846, -4.012], [2.006, 2.846, -4.012], [-4.012, 4.398, -4.012], [0.0, 10.09, -4.012], [0.0, 4.398, -4.012], [4.012, 4.398, -4.012], [-4.012, 5.692, -2.006], [2.006, 6.986, -2.006], [-8.024, 5.692, -2.006], [-2.006, 6.986, -2.006], [0.0, 5.692, -2.006], [6.018, 6.986, -2.006], [4.012, 5.692, -2.006], [-6.018, 6.986, -2.006], [2.006, 8.538, 0.0], [-2.006, 8.538, 0.0], [-2.006, 2.846, 0.0], [2.006, 2.846, 0.0], [-4.012, 4.398, 0.0], [0.0, 10.09, 0.0], [0.0, 4.398, 0.0], [4.012, 4.398, 0.0], [-4.012, 5.692, 2.006], [2.006, 6.986, 2.006], [-8.024, 5.692, 2.006], [-2.006, 6.986, 2.006], [0.0, 5.692, 2.006], [6.018, 6.986, 2.006], [4.012, 5.692, 2.006], [-6.018, 6.986, 2.006], [2.006, 8.538, 4.012], [-2.006, 8.538, 4.012], [-2.006, 2.846, 4.012], [2.006, 2.846, 4.012], [-4.012, 4.398, 4.012], [0.0, 10.09, 4.012], [0.0, 4.398, 4.012], [4.012, 4.398, 4.012], [-4.012, 5.692, 6.018], [2.006, 6.986, 6.018], [-8.024, 5.692, 6.018], [-2.006, 6.986, 6.018], [0.0, 5.692, 6.018], [6.018, 6.986, 6.018], [4.012, 5.692, 6.018], [-6.018, 6.986, 6.018], [-4.015, 4.363, 7.985], [4.009, 4.389, 7.996], [-0.018, 10.05, 8.004], [0.014, 4.441, 8.051], [2.005, 2.867, 8.005], [-1.983, 2.853, 8.033], [-2.035, 8.487, 8.08], [1.988, 8.482, 8.077], [0.005, 11.429, 9.939], [3.95, 5.718, 9.958], [-4.048, 5.531, 10.039], [-5.975, 6.939, 9.965], [5.974, 6.942, 10.011], [0.01, 5.727, 10.085], [-2.05, 6.907, 10.148], [2.015, 7.077, 10.228], [2.689, 9.198, 11.743], [-0.189, 4.167, 11.861], [4.015, 4.329, 11.866], [0.257, 10.181, 11.89], [1.971, 2.783, 11.956], [-1.826, 8.657, 11.988], [-2.393, 2.806, 12.016], [0.232, 11.04, 14.144], [3.876, 4.867, 14.178], [-0.494, 4.375, 14.204], [2.854, 9.216, 14.447], [5.589, 7.282, 14.464], [1.984, 2.255, 14.499], [-3.268, 6.036, 14.524], [-1.537, 8.693, 14.571], [1.1, 6.532, 14.621], [-2.898, 3.84, 15.539], [-5.51, 5.715, 15.566], [-0.219, 1.956, 15.584], [3.354, 7.066, 15.6], [-3.768, 8.217, 15.615], [0.726, 8.807, 15.656], [-1.145, 6.47, 15.678], [6.05, 5.119, 15.688], [1.678, 4.434, 15.727], [0.247, 11.121, 17.162], [-0.633, 4.134, 17.176], [-3.327, 6.047, 17.2], [3.829, 4.781, 17.209], [2.944, 9.212, 17.209], [5.584, 7.33, 17.218], [1.144, 6.68, 17.244], [2.03, 2.247, 17.235], [-1.548, 8.596, 17.267], [-2.868, 3.833, 18.74], [-5.549, 5.741, 18.741], [3.374, 6.999, 18.751], [-0.195, 1.944, 18.747], [-3.764, 8.27, 18.762], [0.691, 8.906, 18.772], [-1.087, 6.363, 18.774], [6.048, 5.116, 18.789], [1.583, 4.466, 18.804], [2.028, 2.259, 20.338], [3.816, 4.789, 20.335], [5.601, 7.319, 20.333], [-3.318, 6.053, 20.334], [-1.535, 8.586, 20.348], [0.252, 11.114, 20.314], [-0.644, 4.158, 20.315], [1.139, 6.686, 20.346], [2.921, 9.219, 20.322], [-5.547, 5.736, 21.912], [-3.765, 8.27, 21.917], [6.046, 5.106, 21.928], [-2.874, 3.842, 21.918], [-1.088, 6.371, 21.921], [0.692, 8.903, 21.933], [-0.2, 1.946, 21.901], [1.583, 4.474, 21.944], [3.363, 7.008, 21.91]]}, "structure_relaxed_in_r2scan": {"lattice_angstrom": [[8.024, 5.692, 0.0], [-8.024, 5.692, 0.0], [0.986, 4.35, 42.251]], "species": ["Mo", "Mo", "Mo", "Mo", "Mo", "Mo", "Mo", "Mo", "Mo", "Mo", "Mo", "Mo", "Mo", "Mo", "Mo", "Mo", "Mo", "Mo", "Mo", "Mo", "Mo", "Mo", "Mo", "Mo", "Mo", "Mo", "Mo", "P", "P", "P", "P", "P", "P", "Al", "Al", "Al", "In", "In", "P", "In", "In", "P", "P", "P", "P", "Al", "P", "P", "P", "Al", "Al", "Al", "In", "In", "In", "In", "P", "P", "P", "P", "Al", "P", "Al", "P", "Al", "P", "Al", "P", "In", "In", "In", "In", "P", "P", "P", "P", "Al", "P", "Al", "P", "Al", "P", "Al", "P", "In", "In", "In", "In", "P", "P", "P", "P", "Al", "P", "Al", "P", "Al", "P", "Al", "P", "In", "In", "In", "In", "P", "P", "P", "P", "Al", "P", "Al", "P", "Al", "P", "Al", "P", "P", "P", "P", "P", "In", "In", "In", "In", "Al", "Al", "Al", "P", "P", "Al", "P", "P", "In", "P", "P", "P", "In", "In", "In", "Al", "Al", "Al", "P", "P", "P", "P", "P", "P", "Mo", "Mo", "Mo", "Mo", "Mo", "Mo", "Mo", "Mo", "Mo", "Mo", "Mo", "Mo", "Mo", "Mo", "Mo", "Mo", "Mo", "Mo", "Mo", "Mo", "Mo", "Mo", "Mo", "Mo", "Mo", "Mo", "Mo", "Mo", "Mo", "Mo", "Mo", "Mo", "Mo", "Mo", "Mo", "Mo", "Mo", "Mo", "Mo", "Mo", "Mo", "Mo", "Mo", "Mo", "Mo"], "cartesian_positions_angstrom": [[1.947, 4.857, -18.826], [6.405, 5.502, -18.83], [-3.4, 8.657, -18.805], [1.057, 9.288, -18.805], [-0.719, 6.748, -18.815], [-2.503, 4.225, -18.802], [0.164, 2.332, -18.803], [-5.194, 6.131, -18.797], [3.728, 7.381, -18.8], [-1.175, 8.957, -17.284], [-4.727, 3.909, -17.274], [2.397, 2.634, -17.25], [1.515, 7.09, -17.264], [-2.088, 2.034, -17.252], [-2.976, 6.451, -17.24], [4.168, 5.17, -17.242], [-0.262, 4.534, -17.236], [-7.412, 5.795, -17.224], [1.985, 4.868, -15.777], [6.36, 5.502, -15.79], [-3.429, 8.591, -15.645], [-0.707, 6.84, -15.701], [-2.543, 4.222, -15.696], [1.135, 9.178, -15.654], [0.143, 2.3, -15.718], [-5.171, 6.123, -15.649], [3.71, 7.497, -15.634], [-1.18, 9.082, -14.631], [-2.861, 6.409, -14.578], [2.305, 2.662, -14.519], [-2.02, 1.902, -14.449], [-4.735, 3.998, -14.516], [1.532, 6.931, -14.397], [-0.199, 4.66, -14.237], [4.16, 5.29, -14.206], [-7.536, 5.666, -14.16], [1.863, 8.303, -12.069], [-1.869, 8.8, -12.075], [-4.154, 4.179, -12.086], [2.102, 2.967, -11.967], [-2.103, 2.736, -11.987], [4.082, 4.566, -11.951], [0.214, 10.303, -11.972], [-0.072, 4.28, -11.928], [-2.018, 7.009, -10.212], [-4.024, 5.635, -10.159], [-5.948, 7.025, -10.043], [1.958, 6.914, -9.974], [6.048, 6.961, -9.957], [-0.055, 5.668, -10.018], [4.03, 5.734, -9.927], [0.075, 11.44, -9.941], [-2.005, 8.484, -8.091], [2.019, 8.552, -8.027], [2.02, 2.862, -8.016], [-2.015, 2.869, -8.0], [-4.005, 4.43, -8.065], [-0.009, 4.394, -8.008], [-0.003, 10.069, -8.005], [4.034, 4.377, -7.99], [-4.012, 5.692, -6.018], [2.006, 6.986, -6.018], [-8.024, 5.692, -6.018], [-2.006, 6.986, -6.018], [0.0, 5.692, -6.018], [6.018, 6.986, -6.018], [4.012, 5.692, -6.018], [-6.018, 6.986, -6.018], [2.006, 8.538, -4.012], [-2.006, 8.538, -4.012], [-2.006, 2.846, -4.012], [2.006, 2.846, -4.012], [-4.012, 4.398, -4.012], [0.0, 10.09, -4.012], [0.0, 4.398, -4.012], [4.012, 4.398, -4.012], [-4.012, 5.692, -2.006], [2.006, 6.986, -2.006], [-8.024, 5.692, -2.006], [-2.006, 6.986, -2.006], [0.0, 5.692, -2.006], [6.018, 6.986, -2.006], [4.012, 5.692, -2.006], [-6.018, 6.986, -2.006], [2.006, 8.538, 0.0], [-2.006, 8.538, 0.0], [-2.006, 2.846, 0.0], [2.006, 2.846, 0.0], [-4.012, 4.398, 0.0], [0.0, 10.09, 0.0], [0.0, 4.398, 0.0], [4.012, 4.398, 0.0], [-4.012, 5.692, 2.006], [2.006, 6.986, 2.006], [-8.024, 5.692, 2.006], [-2.006, 6.986, 2.006], [0.0, 5.692, 2.006], [6.018, 6.986, 2.006], [4.012, 5.692, 2.006], [-6.018, 6.986, 2.006], [2.006, 8.538, 4.012], [-2.006, 8.538, 4.012], [-2.006, 2.846, 4.012], [2.006, 2.846, 4.012], [-4.012, 4.398, 4.012], [0.0, 10.09, 4.012], [0.0, 4.398, 4.012], [4.012, 4.398, 4.012], [-4.012, 5.692, 6.018], [2.006, 6.986, 6.018], [-8.024, 5.692, 6.018], [-2.006, 6.986, 6.018], [0.0, 5.692, 6.018], [6.018, 6.986, 6.018], [4.012, 5.692, 6.018], [-6.018, 6.986, 6.018], [-4.033, 4.358, 7.971], [4.003, 4.388, 7.999], [-0.022, 10.05, 8.007], [0.003, 4.454, 8.06], [1.991, 2.884, 7.992], [-1.988, 2.87, 8.018], [-2.037, 8.489, 8.081], [1.978, 8.471, 8.087], [-0.007, 11.43, 9.949], [3.928, 5.724, 9.963], [-4.091, 5.574, 9.996], [-6.01, 6.976, 9.957], [5.958, 6.938, 9.963], [-0.011, 5.727, 10.116], [-2.07, 6.918, 10.15], [2.001, 7.087, 10.246], [2.723, 9.255, 11.725], [-0.241, 4.154, 11.898], [4.007, 4.362, 11.894], [0.268, 10.201, 11.918], [1.959, 2.826, 11.934], [-1.834, 8.686, 11.966], [-2.375, 2.686, 12.033], [0.25, 11.042, 14.15], [3.884, 4.869, 14.183], [-0.462, 4.339, 14.218], [2.861, 9.218, 14.447], [5.632, 7.268, 14.449], [1.968, 2.258, 14.455], [-3.225, 6.026, 14.516], [-1.535, 8.726, 14.544], [1.139, 6.494, 14.6], [-2.893, 3.846, 15.573], [-5.498, 5.728, 15.591], [-0.2, 1.948, 15.675], [3.365, 7.072, 15.631], [-3.76, 8.201, 15.632], [0.738, 8.784, 15.668], [-1.12, 6.487, 15.685], [6.044, 5.122, 15.748], [1.691, 4.424, 15.786], [0.278, 11.092, 17.184], [-0.618, 4.136, 17.2], [-3.319, 6.05, 17.205], [3.856, 4.774, 17.228], [2.957, 9.204, 17.215], [5.592, 7.338, 17.211], [1.16, 6.683, 17.258], [2.054, 2.227, 17.223], [-1.534, 8.588, 17.258], [-2.855, 3.836, 18.755], [-5.541, 5.733, 18.754], [3.385, 6.995, 18.764], [-0.182, 1.937, 18.77], [-3.751, 8.26, 18.774], [0.704, 8.897, 18.783], [-1.082, 6.356, 18.781], [6.062, 5.105, 18.799], [1.6, 4.464, 18.806], [2.04, 2.254, 20.3], [3.828, 4.784, 20.312], [5.617, 7.313, 20.294], [-3.304, 6.043, 20.297], [-1.524, 8.574, 20.312], [0.263, 11.105, 20.294], [-0.626, 4.154, 20.29], [1.159, 6.686, 20.316], [2.94, 9.212, 20.288], [-5.53, 5.742, 21.908], [-3.747, 8.269, 21.914], [6.057, 5.103, 21.934], [-2.856, 3.84, 21.908], [-1.067, 6.368, 21.922], [0.714, 8.905, 21.919], [-0.187, 1.937, 21.902], [1.598, 4.465, 21.932], [3.383, 7.002, 21.92]]}}, {"contact_face": "(100)", "contact_strains_percent": [4.2, -1.9], "area_angstrom2": 91.3, "formula": "Al24In22Mo72P53", "electron_barrier_eV": 0.89, "hole_barrier_eV": 1.34, "interface_energy_J_per_m2": 0.94, "rough_electron_barriers_at_the_semiconductors_upper_and_lower_faces_from_the_field_in_its_middle_eV": [1.03, 0.75], "k_mesh": [4, 2, 1], "largest_force_eV_per_angstrom": 0.078, "relaxation_settled": true, "thickest_mixed_layer_angstrom": 0.0, "contact_atoms": 72, "contact_atoms_over_3.6_angstrom_from_the_semiconductors": 41, "structure_from_the_learned_potential": {"lattice_angstrom": [[4.012, 5.692, 0.0], [-12.035, 5.692, 0.0], [-0.049, -3.166, 36.16]], "species": ["Mo", "Mo", "Mo", "Mo", "Mo", "Mo", "Mo", "Mo", "Mo", "Mo", "Mo", "Mo", "Mo", "Mo", "Mo", "Mo", "Mo", "Mo", "Mo", "Mo", "Mo", "Mo", "Mo", "Mo", "Mo", "Mo", "Mo", "P", "P", "P", "P", "P", "In", "P", "P", "P", "Al", "Al", "Al", "Al", "In", "In", "In", "In", "P", "P", "P", "P", "Al", "P", "Al", "P", "Al", "P", "Al", "P", "In", "In", "In", "In", "P", "P", "P", "P", "Al", "P", "Al", "P", "Al", "P", "Al", "P", "In", "In", "In", "In", "P", "P", "P", "P", "Al", "P", "Al", "P", "Al", "P", "Al", "P", "In", "In", "In", "In", "P", "P", "P", "P", "Al", "P", "Al", "P", "Al", "P", "Al", "P", "P", "In", "P", "P", "P", "In", "In", "In", "P", "Al", "P", "Al", "Al", "Al", "P", "In", "P", "P", "P", "P", "P", "P", "Mo", "Mo", "Mo", "Mo", "Mo", "Mo", "Mo", "Mo", "Mo", "Mo", "Mo", "Mo", "Mo", "Mo", "Mo", "Mo", "Mo", "Mo", "Mo", "Mo", "Mo", "Mo", "Mo", "Mo", "Mo", "Mo", "Mo", "Mo", "Mo", "Mo", "Mo", "Mo", "Mo", "Mo", "Mo", "Mo", "Mo", "Mo", "Mo", "Mo", "Mo", "Mo", "Mo", "Mo", "Mo"], "cartesian_positions_angstrom": [[-7.803, 9.706, -15.638], [0.662, 1.493, -15.615], [1.126, 4.668, -15.603], [-2.456, 2.13, -15.593], [-4.697, 9.048, -15.61], [-8.262, 6.527, -15.622], [-1.579, 8.422, -15.584], [-5.128, 5.893, -15.588], [-1.993, 5.293, -15.565], [-6.486, 7.75, -14.129], [-10.059, 5.22, -14.093], [2.908, 5.942, -14.044], [-6.911, 4.59, -14.025], [-0.648, 3.467, -14.022], [-9.65, 8.425, -14.033], [-3.789, 4.033, -14.007], [-3.349, 7.156, -13.988], [-0.194, 6.558, -13.969], [-7.821, 9.621, -12.533], [0.646, 1.469, -12.515], [-2.383, 2.18, -12.462], [1.241, 4.775, -12.458], [-8.272, 6.383, -12.46], [-4.743, 9.018, -12.42], [-1.602, 8.371, -12.421], [-1.969, 5.324, -12.356], [-5.147, 5.895, -12.386], [-6.701, 7.791, -11.536], [-3.782, 3.898, -11.486], [-0.508, 3.415, -11.484], [-6.881, 4.496, -11.401], [-10.259, 5.301, -11.35], [-9.58, 8.284, -10.693], [1.787, 6.716, -10.286], [-4.999, 7.678, -10.289], [-1.761, 7.032, -10.29], [-8.467, 10.921, -10.258], [-0.106, 5.398, -9.956], [-3.685, 5.712, -9.952], [-8.425, 5.54, -9.897], [-2.052, 2.656, -8.172], [-1.959, 8.499, -8.116], [-6.048, 8.558, -8.022], [-10.004, 8.49, -8.001], [-3.975, 4.39, -8.021], [-8.018, 10.137, -8.02], [-7.998, 4.379, -7.929], [-0.062, 4.246, -7.92], [-8.024, 5.692, -6.018], [-6.018, 6.986, -6.018], [-4.012, 5.692, -6.018], [-2.006, 6.986, -6.018], [-12.035, 5.692, -6.018], [-10.03, 6.986, -6.018], [0.0, 5.692, -6.018], [-2.006, 1.294, -6.018], [-6.018, 8.538, -4.012], [-6.018, 2.846, -4.012], [2.006, 2.846, -4.012], [-2.006, 2.846, -4.012], [-8.024, 4.398, -4.012], [-4.012, 4.398, -4.012], [-8.024, 10.09, -4.012], [0.0, 4.398, -4.012], [-8.024, 5.692, -2.006], [-6.018, 6.986, -2.006], [-4.012, 5.692, -2.006], [-2.006, 6.986, -2.006], [-12.035, 5.692, -2.006], [-10.03, 6.986, -2.006], [0.0, 5.692, -2.006], [-2.006, 1.294, -2.006], [-6.018, 8.538, 0.0], [-6.018, 2.846, 0.0], [2.006, 2.846, 0.0], [-2.006, 2.846, 0.0], [-8.024, 4.398, 0.0], [-4.012, 4.398, 0.0], [-8.024, 10.09, 0.0], [0.0, 4.398, 0.0], [-8.024, 5.692, 2.006], [-6.018, 6.986, 2.006], [-4.012, 5.692, 2.006], [-2.006, 6.986, 2.006], [-12.035, 5.692, 2.006], [-10.03, 6.986, 2.006], [0.0, 5.692, 2.006], [-2.006, 1.294, 2.006], [-6.018, 8.538, 4.012], [-6.018, 2.846, 4.012], [2.006, 2.846, 4.012], [-2.006, 2.846, 4.012], [-8.024, 4.398, 4.012], [-4.012, 4.398, 4.012], [-8.024, 10.09, 4.012], [0.0, 4.398, 4.012], [-8.024, 5.692, 6.018], [-6.018, 6.986, 6.018], [-4.012, 5.692, 6.018], [-2.006, 6.986, 6.018], [-12.035, 5.692, 6.018], [-10.03, 6.986, 6.018], [0.0, 5.692, 6.018], [-2.006, 1.294, 6.018], [-7.994, 9.912, 7.93], [-2.128, 3.105, 7.806], [-0.019, 4.424, 7.98], [-8.044, 4.223, 7.99], [-4.061, 4.62, 8.105], [-10.08, 8.55, 7.999], [-1.907, 8.476, 8.106], [-6.01, 8.274, 8.234], [-1.9, 1.366, 9.526], [-8.11, 11.234, 9.86], [-10.041, 6.721, 9.814], [0.234, 5.664, 9.962], [-8.061, 5.336, 10.072], [-4.215, 5.342, 10.51], [-6.169, 6.677, 10.443], [-1.17, 8.275, 10.821], [-1.736, 5.291, 11.521], [-7.427, 9.629, 11.641], [-2.099, 2.032, 11.592], [1.526, 4.547, 11.629], [-4.193, 9.058, 11.671], [-10.939, 7.206, 11.733], [3.31, 5.88, 12.656], [-6.078, 7.841, 12.64], [-6.445, 4.755, 12.638], [-3.362, 3.869, 12.641], [-9.638, 5.269, 12.688], [-2.986, 7.1, 12.673], [0.179, 6.404, 12.706], [-0.305, 3.27, 12.683], [-9.222, 8.496, 12.818], [-5.216, 2.745, 14.19], [-4.725, 5.913, 14.207], [-7.809, 6.532, 14.23], [-4.249, 9.098, 14.228], [-1.658, 5.245, 14.285], [-7.348, 9.704, 14.297], [1.497, 4.619, 14.348], [-2.094, 2.076, 14.364], [-10.967, 7.157, 14.391], [-2.953, 7.168, 15.806], [-3.4, 4.009, 15.816], [-6.497, 4.638, 15.811], [-6.061, 7.795, 15.812], [3.283, 5.892, 15.848], [-9.608, 5.259, 15.835], [0.148, 6.54, 15.856], [-0.286, 3.378, 15.851], [-9.184, 8.417, 15.884], [-7.841, 6.534, 17.383], [-4.273, 9.063, 17.378], [-4.732, 5.895, 17.382], [-10.967, 7.168, 17.434], [-7.398, 9.698, 17.408], [-2.068, 2.101, 17.438], [1.502, 4.636, 17.43], [-5.184, 2.731, 17.383], [-1.623, 5.265, 17.413], [-9.193, 8.436, 18.997], [-9.634, 5.268, 18.989], [-6.072, 7.796, 18.97], [-0.278, 3.38, 19.019], [3.296, 5.911, 19.008], [-3.4, 3.996, 19.0], [0.169, 6.537, 19.016], [-6.518, 4.624, 18.968], [-2.953, 7.156, 18.994]]}, "structure_relaxed_in_r2scan": {"lattice_angstrom": [[4.012, 5.692, 0.0], [-12.035, 5.692, 0.0], [-0.07, -3.185, 36.116]], "species": ["Mo", "Mo", "Mo", "Mo", "Mo", "Mo", "Mo", "Mo", "Mo", "Mo", "Mo", "Mo", "Mo", "Mo", "Mo", "Mo", "Mo", "Mo", "Mo", "Mo", "Mo", "Mo", "Mo", "Mo", "Mo", "Mo", "Mo", "P", "P", "P", "P", "P", "In", "P", "P", "P", "Al", "Al", "Al", "Al", "In", "In", "In", "In", "P", "P", "P", "P", "Al", "P", "Al", "P", "Al", "P", "Al", "P", "In", "In", "In", "In", "P", "P", "P", "P", "Al", "P", "Al", "P", "Al", "P", "Al", "P", "In", "In", "In", "In", "P", "P", "P", "P", "Al", "P", "Al", "P", "Al", "P", "Al", "P", "In", "In", "In", "In", "P", "P", "P", "P", "Al", "P", "Al", "P", "Al", "P", "Al", "P", "P", "In", "P", "P", "P", "In", "In", "In", "P", "Al", "P", "Al", "Al", "Al", "P", "In", "P", "P", "P", "P", "P", "P", "Mo", "Mo", "Mo", "Mo", "Mo", "Mo", "Mo", "Mo", "Mo", "Mo", "Mo", "Mo", "Mo", "Mo", "Mo", "Mo", "Mo", "Mo", "Mo", "Mo", "Mo", "Mo", "Mo", "Mo", "Mo", "Mo", "Mo", "Mo", "Mo", "Mo", "Mo", "Mo", "Mo", "Mo", "Mo", "Mo", "Mo", "Mo", "Mo", "Mo", "Mo", "Mo", "Mo", "Mo", "Mo"], "cartesian_positions_angstrom": [[-7.796, 9.707, -15.621], [0.676, 1.489, -15.623], [1.145, 4.664, -15.617], [-2.447, 2.135, -15.6], [-4.68, 9.059, -15.612], [-8.245, 6.53, -15.614], [-1.56, 8.442, -15.588], [-5.111, 5.906, -15.6], [-1.977, 5.299, -15.578], [-6.474, 7.768, -14.108], [-10.034, 5.218, -14.057], [2.918, 5.959, -14.062], [-6.9, 4.618, -14.013], [-0.635, 3.485, -14.018], [-9.64, 8.447, -14.029], [-3.76, 4.05, -13.996], [-3.35, 7.169, -13.999], [-0.194, 6.573, -13.992], [-7.798, 9.641, -12.534], [0.641, 1.443, -12.558], [-2.379, 2.155, -12.494], [1.226, 4.805, -12.475], [-8.266, 6.426, -12.474], [-4.721, 9.03, -12.432], [-1.579, 8.39, -12.448], [-1.976, 5.377, -12.364], [-5.134, 5.952, -12.398], [-6.682, 7.818, -11.528], [-3.752, 3.885, -11.475], [-0.492, 3.384, -11.48], [-6.873, 4.516, -11.419], [-10.25, 5.35, -11.306], [-9.612, 8.317, -10.727], [1.771, 6.722, -10.29], [-4.974, 7.694, -10.281], [-1.797, 7.05, -10.316], [-8.443, 10.955, -10.264], [-0.148, 5.402, -9.978], [-3.709, 5.678, -9.975], [-8.371, 5.6, -9.908], [-2.066, 2.648, -8.171], [-1.966, 8.479, -8.127], [-6.041, 8.573, -8.01], [-10.01, 8.502, -8.022], [-3.981, 4.383, -8.014], [-8.022, 10.15, -8.021], [-7.992, 4.388, -7.946], [-0.084, 4.259, -7.926], [-8.024, 5.692, -6.018], [-6.018, 6.986, -6.018], [-4.012, 5.692, -6.018], [-2.006, 6.986, -6.018], [-12.035, 5.692, -6.018], [-10.03, 6.986, -6.018], [0.0, 5.692, -6.018], [-2.006, 1.294, -6.018], [-6.018, 8.538, -4.012], [-6.018, 2.846, -4.012], [2.006, 2.846, -4.012], [-2.006, 2.846, -4.012], [-8.024, 4.398, -4.012], [-4.012, 4.398, -4.012], [-8.024, 10.09, -4.012], [0.0, 4.398, -4.012], [-8.024, 5.692, -2.006], [-6.018, 6.986, -2.006], [-4.012, 5.692, -2.006], [-2.006, 6.986, -2.006], [-12.035, 5.692, -2.006], [-10.03, 6.986, -2.006], [0.0, 5.692, -2.006], [-2.006, 1.294, -2.006], [-6.018, 8.538, 0.0], [-6.018, 2.846, 0.0], [2.006, 2.846, 0.0], [-2.006, 2.846, 0.0], [-8.024, 4.398, 0.0], [-4.012, 4.398, 0.0], [-8.024, 10.09, 0.0], [0.0, 4.398, 0.0], [-8.024, 5.692, 2.006], [-6.018, 6.986, 2.006], [-4.012, 5.692, 2.006], [-2.006, 6.986, 2.006], [-12.035, 5.692, 2.006], [-10.03, 6.986, 2.006], [0.0, 5.692, 2.006], [-2.006, 1.294, 2.006], [-6.018, 8.538, 4.012], [-6.018, 2.846, 4.012], [2.006, 2.846, 4.012], [-2.006, 2.846, 4.012], [-8.024, 4.398, 4.012], [-4.012, 4.398, 4.012], [-8.024, 10.09, 4.012], [0.0, 4.398, 4.012], [-8.024, 5.692, 6.018], [-6.018, 6.986, 6.018], [-4.012, 5.692, 6.018], [-2.006, 6.986, 6.018], [-12.035, 5.692, 6.018], [-10.03, 6.986, 6.018], [0.0, 5.692, 6.018], [-2.006, 1.294, 6.018], [-7.982, 9.929, 7.93], [-2.103, 3.118, 7.809], [0.014, 4.431, 7.984], [-8.026, 4.212, 7.98], [-4.049, 4.633, 8.108], [-10.051, 8.534, 8.025], [-1.873, 8.473, 8.117], [-6.012, 8.283, 8.223], [-1.884, 1.362, 9.524], [-8.092, 11.248, 9.865], [-9.979, 6.678, 9.854], [0.173, 5.74, 9.945], [-8.012, 5.3, 10.069], [-4.179, 5.373, 10.519], [-6.15, 6.707, 10.432], [-1.175, 8.314, 10.855], [-1.78, 5.339, 11.469], [-7.44, 9.634, 11.619], [-2.129, 2.059, 11.588], [1.502, 4.58, 11.582], [-4.188, 9.038, 11.65], [-10.987, 7.194, 11.738], [3.267, 5.898, 12.659], [-6.083, 7.836, 12.673], [-6.476, 4.781, 12.662], [-3.364, 3.878, 12.69], [-9.663, 5.313, 12.673], [-2.997, 7.095, 12.717], [0.173, 6.413, 12.699], [-0.317, 3.292, 12.68], [-9.222, 8.492, 12.764], [-5.24, 2.757, 14.189], [-4.745, 5.925, 14.209], [-7.835, 6.532, 14.23], [-4.267, 9.111, 14.209], [-1.665, 5.232, 14.254], [-7.373, 9.687, 14.27], [1.485, 4.602, 14.296], [-2.098, 2.071, 14.322], [-10.988, 7.156, 14.352], [-2.97, 7.16, 15.817], [-3.424, 4.003, 15.826], [-6.514, 4.633, 15.819], [-6.072, 7.791, 15.81], [3.279, 5.877, 15.829], [-9.629, 5.261, 15.814], [0.14, 6.525, 15.839], [-0.298, 3.369, 15.836], [-9.195, 8.412, 15.845], [-7.855, 6.529, 17.365], [-4.291, 9.059, 17.348], [-4.741, 5.887, 17.351], [-10.987, 7.168, 17.38], [-7.41, 9.697, 17.363], [-2.078, 2.089, 17.381], [1.495, 4.623, 17.376], [-5.195, 2.721, 17.351], [-1.629, 5.244, 17.372], [-9.198, 8.426, 18.962], [-9.644, 5.262, 18.959], [-6.081, 7.772, 18.953], [-0.287, 3.374, 18.97], [3.28, 5.909, 18.978], [-3.405, 3.992, 18.967], [0.155, 6.533, 18.989], [-6.529, 4.606, 18.957], [-2.958, 7.142, 18.981]]}}, {"contact_face": "(110)", "contact_strains_percent": [3.4, -3.3], "area_angstrom2": 91.3, "formula": "Al24In29Mo76P57", "electron_barrier_eV": 0.98, "hole_barrier_eV": 1.25, "interface_energy_J_per_m2": 1.17, "rough_electron_barriers_at_the_semiconductors_upper_and_lower_faces_from_the_field_in_its_middle_eV": [1.13, 0.84], "k_mesh": [4, 2, 1], "largest_force_eV_per_angstrom": 0.104, "relaxation_settled": true, "thickest_mixed_layer_angstrom": 1.2, "contact_atoms": 76, "contact_atoms_over_3.6_angstrom_from_the_semiconductors": 42, "structure_from_the_learned_potential": {"lattice_angstrom": [[4.012, 5.692, 0.0], [-12.035, 5.692, 0.0], [-0.499, 2.983, 40.044]], "species": ["Mo", "Mo", "Mo", "Mo", "Mo", "Mo", "Mo", "Mo", "Mo", "Mo", "Mo", "Mo", "Mo", "Mo", "Mo", "Mo", "Mo", "Mo", "Mo", "Mo", "Mo", "Mo", "Mo", "Mo", "Mo", "Mo", "P", "P", "P", "P", "P", "Mo", "In", "In", "In", "In", "Al", "Al", "Al", "P", "P", "P", "Al", "P", "In", "In", "P", "In", "In", "P", "P", "P", "Al", "P", "Al", "P", "Al", "P", "Al", "P", "In", "In", "In", "In", "P", "P", "P", "P", "Al", "P", "Al", "P", "Al", "P", "Al", "P", "In", "In", "In", "In", "P", "P", "P", "P", "Al", "P", "Al", "P", "Al", "P", "Al", "P", "In", "In", "In", "In", "P", "P", "P", "P", "Al", "P", "Al", "P", "Al", "P", "Al", "P", "P", "P", "P", "In", "P", "In", "In", "In", "Al", "P", "P", "Al", "Al", "P", "P", "Al", "In", "P", "In", "In", "In", "P", "P", "P", "P", "Mo", "Mo", "In", "Mo", "Mo", "Mo", "Mo", "Mo", "Mo", "Mo", "Mo", "P", "P", "P", "Mo", "Mo", "Mo", "Mo", "Mo", "Mo", "Mo", "Mo", "Mo", "Mo", "Mo", "Mo", "Mo", "Mo", "Mo", "Mo", "Mo", "Mo", "Mo", "Mo", "Mo", "Mo", "Mo", "Mo", "Mo", "Mo", "Mo", "Mo", "Mo", "Mo", "Mo", "Mo", "Mo", "Mo", "Mo", "Mo", "Mo", "Mo", "Mo"], "cartesian_positions_angstrom": [[-6.51, 9.103, -16.617], [-2.769, 2.143, -16.622], [-7.7, 3.888, -16.614], [-1.508, 7.394, -16.608], [0.027, 2.59, -16.593], [-4.322, 6.903, -16.583], [-4.889, 4.342, -16.577], [-7.135, 6.477, -16.554], [-9.267, 8.683, -16.559], [0.632, 5.204, -16.58], [-2.143, 4.764, -16.586], [3.404, 5.621, -16.563], [-9.878, 6.065, -16.523], [-2.592, 8.52, -14.543], [-5.424, 7.997, -14.511], [-1.67, 1.074, -14.47], [-1.075, 3.679, -14.435], [-8.889, 4.854, -14.398], [-7.591, 10.144, -14.35], [-10.913, 7.222, -14.349], [-0.418, 6.293, -14.347], [1.673, 4.123, -14.318], [-3.189, 5.895, -14.316], [-3.823, 3.245, -14.298], [-6.039, 5.357, -14.208], [-8.17, 7.578, -14.183], [-3.915, 7.68, -12.713], [3.682, 6.035, -12.673], [-7.641, 5.787, -12.49], [0.049, 4.732, -12.448], [-4.348, 4.856, -12.404], [-10.017, 5.981, -12.178], [-1.284, 7.872, -12.109], [-2.079, 2.654, -12.064], [-6.34, 8.883, -11.91], [-9.429, 8.966, -11.766], [-4.09, 5.794, -10.173], [-8.144, 11.203, -10.157], [0.036, 5.556, -10.09], [-6.059, 7.132, -9.992], [-10.14, 7.0, -9.97], [-2.045, 1.266, -9.945], [-8.039, 5.844, -9.995], [-1.947, 6.864, -9.922], [-1.973, 8.557, -8.019], [-2.057, 2.87, -7.997], [-4.028, 4.467, -8.11], [-5.996, 8.589, -7.962], [-10.0, 8.591, -7.948], [-7.996, 4.418, -8.071], [-0.005, 4.356, -8.032], [-8.001, 10.119, -8.019], [-8.024, 5.692, -6.018], [-6.018, 6.986, -6.018], [-4.012, 5.692, -6.018], [-2.006, 6.986, -6.018], [-12.035, 5.692, -6.018], [-10.03, 6.986, -6.018], [0.0, 5.692, -6.018], [-2.006, 1.294, -6.018], [-6.018, 8.538, -4.012], [-6.018, 2.846, -4.012], [2.006, 2.846, -4.012], [-2.006, 2.846, -4.012], [-8.024, 4.398, -4.012], [-4.012, 4.398, -4.012], [-8.024, 10.09, -4.012], [0.0, 4.398, -4.012], [-8.024, 5.692, -2.006], [-6.018, 6.986, -2.006], [-4.012, 5.692, -2.006], [-2.006, 6.986, -2.006], [-12.035, 5.692, -2.006], [-10.03, 6.986, -2.006], [0.0, 5.692, -2.006], [-2.006, 1.294, -2.006], [-6.018, 8.538, 0.0], [-6.018, 2.846, 0.0], [2.006, 2.846, 0.0], [-2.006, 2.846, 0.0], [-8.024, 4.398, 0.0], [-4.012, 4.398, 0.0], [-8.024, 10.09, 0.0], [0.0, 4.398, 0.0], [-8.024, 5.692, 2.006], [-6.018, 6.986, 2.006], [-4.012, 5.692, 2.006], [-2.006, 6.986, 2.006], [-12.035, 5.692, 2.006], [-10.03, 6.986, 2.006], [0.0, 5.692, 2.006], [-2.006, 1.294, 2.006], [-6.018, 8.538, 4.012], [-6.018, 2.846, 4.012], [2.006, 2.846, 4.012], [-2.006, 2.846, 4.012], [-8.024, 4.398, 4.012], [-4.012, 4.398, 4.012], [-8.024, 10.09, 4.012], [0.0, 4.398, 4.012], [-8.024, 5.692, 6.018], [-6.018, 6.986, 6.018], [-4.012, 5.692, 6.018], [-2.006, 6.986, 6.018], [-12.035, 5.692, 6.018], [-10.03, 6.986, 6.018], [0.0, 5.692, 6.018], [-2.006, 1.294, 6.018], [-8.044, 9.969, 7.898], [-7.961, 4.372, 8.06], [-0.006, 4.46, 8.075], [-2.054, 2.993, 7.952], [-4.064, 4.493, 8.103], [-5.967, 8.546, 7.991], [-10.097, 8.537, 7.999], [-1.965, 8.475, 8.077], [-8.12, 11.233, 9.84], [-10.089, 6.772, 9.824], [-1.957, 1.316, 9.85], [0.006, 5.837, 10.053], [-7.989, 5.668, 10.094], [-6.084, 7.076, 10.012], [-2.056, 7.019, 10.198], [-4.154, 5.699, 10.315], [-5.534, 3.478, 11.705], [-8.212, 10.235, 12.011], [-6.339, 8.464, 12.15], [-9.935, 7.501, 12.162], [-1.215, 1.638, 12.203], [0.391, 4.936, 12.243], [-7.897, 5.186, 12.559], [-1.664, 4.318, 12.748], [-4.37, 6.166, 12.822], [2.064, 4.055, 13.788], [-11.606, 5.769, 14.089], [-3.968, 2.532, 14.162], [-6.097, 4.737, 14.277], [-8.306, 6.895, 14.415], [-4.986, 9.871, 14.483], [-2.761, 7.76, 14.489], [-0.373, 5.512, 14.541], [-3.114, 5.173, 14.549], [-5.49, 7.35, 14.57], [-1.032, 2.84, 14.657], [-7.46, 9.214, 14.866], [-10.648, 7.778, 14.929], [2.198, 6.106, 14.963], [-3.721, 8.859, 16.63], [-7.157, 5.754, 16.644], [-9.91, 5.391, 16.65], [-1.548, 6.694, 16.69], [0.619, 4.395, 16.698], [-8.666, 10.551, 16.758], [-4.361, 6.17, 16.723], [-4.982, 3.623, 16.715], [-2.158, 4.003, 16.766], [1.159, 7.105, 16.801], [-9.212, 8.005, 16.853], [-6.466, 8.39, 16.858], [-0.028, 1.742, 16.888], [-3.248, 5.131, 18.959], [-2.651, 7.738, 18.943], [-5.411, 7.282, 18.979], [-6.052, 4.664, 18.923], [-4.79, 9.945, 18.948], [-7.556, 9.505, 19.016], [1.67, 3.352, 19.005], [-8.206, 6.84, 18.977], [-10.981, 6.412, 18.997], [2.257, 5.965, 18.991], [-0.484, 5.541, 18.955], [-1.109, 2.932, 18.986], [-3.899, 2.499, 18.98], [-4.342, 6.213, 21.208], [-3.72, 8.838, 21.192], [-6.501, 8.393, 21.22], [-7.12, 5.764, 21.228], [-9.903, 5.32, 21.221], [-8.686, 10.562, 21.254], [0.576, 4.448, 21.214], [-9.29, 7.951, 21.207], [-0.028, 1.82, 21.223], [1.213, 7.084, 21.224], [-1.562, 6.657, 21.221], [-2.187, 4.024, 21.216], [-4.967, 3.581, 21.189]]}, "structure_relaxed_in_r2scan": {"lattice_angstrom": [[4.012, 5.692, 0.0], [-12.035, 5.692, 0.0], [-0.491, 3.0, 40.021]], "species": ["Mo", "Mo", "Mo", "Mo", "Mo", "Mo", "Mo", "Mo", "Mo", "Mo", "Mo", "Mo", "Mo", "Mo", "Mo", "Mo", "Mo", "Mo", "Mo", "Mo", "Mo", "Mo", "Mo", "Mo", "Mo", "Mo", "P", "P", "P", "P", "P", "Mo", "In", "In", "In", "In", "Al", "Al", "Al", "P", "P", "P", "Al", "P", "In", "In", "P", "In", "In", "P", "P", "P", "Al", "P", "Al", "P", "Al", "P", "Al", "P", "In", "In", "In", "In", "P", "P", "P", "P", "Al", "P", "Al", "P", "Al", "P", "Al", "P", "In", "In", "In", "In", "P", "P", "P", "P", "Al", "P", "Al", "P", "Al", "P", "Al", "P", "In", "In", "In", "In", "P", "P", "P", "P", "Al", "P", "Al", "P", "Al", "P", "Al", "P", "P", "P", "P", "In", "P", "In", "In", "In", "Al", "P", "P", "Al", "Al", "P", "P", "Al", "In", "P", "In", "In", "In", "P", "P", "P", "P", "Mo", "Mo", "In", "Mo", "Mo", "Mo", "Mo", "Mo", "Mo", "Mo", "Mo", "P", "P", "P", "Mo", "Mo", "Mo", "Mo", "Mo", "Mo", "Mo", "Mo", "Mo", "Mo", "Mo", "Mo", "Mo", "Mo", "Mo", "Mo", "Mo", "Mo", "Mo", "Mo", "Mo", "Mo", "Mo", "Mo", "Mo", "Mo", "Mo", "Mo", "Mo", "Mo", "Mo", "Mo", "Mo", "Mo", "Mo", "Mo", "Mo", "Mo", "Mo"], "cartesian_positions_angstrom": [[-6.52, 9.09, -16.603], [-2.785, 2.135, -16.618], [-7.714, 3.869, -16.618], [-1.514, 7.397, -16.608], [0.011, 2.582, -16.587], [-4.332, 6.903, -16.587], [-4.915, 4.329, -16.584], [-7.144, 6.461, -16.556], [-9.278, 8.67, -16.548], [0.619, 5.197, -16.593], [-2.145, 4.76, -16.587], [3.388, 5.612, -16.57], [-9.899, 6.043, -16.528], [-2.605, 8.522, -14.504], [-5.433, 7.98, -14.484], [-1.673, 1.044, -14.459], [-1.073, 3.669, -14.432], [-8.886, 4.848, -14.399], [-7.592, 10.121, -14.351], [-10.935, 7.202, -14.348], [-0.434, 6.281, -14.349], [1.65, 4.102, -14.321], [-3.183, 5.898, -14.402], [-3.81, 3.258, -14.295], [-6.018, 5.34, -14.177], [-8.172, 7.537, -14.208], [-3.928, 7.662, -12.659], [3.671, 6.005, -12.667], [-7.64, 5.75, -12.483], [0.009, 4.76, -12.432], [-4.312, 4.909, -12.42], [-10.038, 5.914, -12.188], [-1.293, 7.843, -12.111], [-2.122, 2.61, -12.051], [-6.428, 8.846, -11.902], [-9.51, 8.891, -11.803], [-4.076, 5.859, -10.188], [-8.09, 11.195, -10.172], [0.047, 5.552, -10.058], [-6.085, 7.132, -9.997], [-10.114, 7.043, -9.999], [-2.021, 1.242, -9.952], [-8.058, 5.831, -9.994], [-1.914, 6.873, -9.92], [-1.964, 8.572, -8.015], [-2.06, 2.865, -8.003], [-4.019, 4.481, -8.122], [-6.006, 8.583, -7.965], [-9.989, 8.583, -7.948], [-8.005, 4.416, -8.059], [0.003, 4.34, -8.013], [-8.003, 10.121, -8.014], [-8.024, 5.692, -6.018], [-6.018, 6.986, -6.018], [-4.012, 5.692, -6.018], [-2.006, 6.986, -6.018], [-12.035, 5.692, -6.018], [-10.03, 6.986, -6.018], [0.0, 5.692, -6.018], [-2.006, 1.294, -6.018], [-6.018, 8.538, -4.012], [-6.018, 2.846, -4.012], [2.006, 2.846, -4.012], [-2.006, 2.846, -4.012], [-8.024, 4.398, -4.012], [-4.012, 4.398, -4.012], [-8.024, 10.09, -4.012], [0.0, 4.398, -4.012], [-8.024, 5.692, -2.006], [-6.018, 6.986, -2.006], [-4.012, 5.692, -2.006], [-2.006, 6.986, -2.006], [-12.035, 5.692, -2.006], [-10.03, 6.986, -2.006], [0.0, 5.692, -2.006], [-2.006, 1.294, -2.006], [-6.018, 8.538, 0.0], [-6.018, 2.846, 0.0], [2.006, 2.846, 0.0], [-2.006, 2.846, 0.0], [-8.024, 4.398, 0.0], [-4.012, 4.398, 0.0], [-8.024, 10.09, 0.0], [0.0, 4.398, 0.0], [-8.024, 5.692, 2.006], [-6.018, 6.986, 2.006], [-4.012, 5.692, 2.006], [-2.006, 6.986, 2.006], [-12.035, 5.692, 2.006], [-10.03, 6.986, 2.006], [0.0, 5.692, 2.006], [-2.006, 1.294, 2.006], [-6.018, 8.538, 4.012], [-6.018, 2.846, 4.012], [2.006, 2.846, 4.012], [-2.006, 2.846, 4.012], [-8.024, 4.398, 4.012], [-4.012, 4.398, 4.012], [-8.024, 10.09, 4.012], [0.0, 4.398, 4.012], [-8.024, 5.692, 6.018], [-6.018, 6.986, 6.018], [-4.012, 5.692, 6.018], [-2.006, 6.986, 6.018], [-12.035, 5.692, 6.018], [-10.03, 6.986, 6.018], [0.0, 5.692, 6.018], [-2.006, 1.294, 6.018], [-8.033, 9.981, 7.912], [-7.955, 4.37, 8.055], [0.003, 4.43, 8.047], [-2.054, 2.979, 7.958], [-4.058, 4.478, 8.083], [-5.96, 8.551, 7.988], [-10.076, 8.527, 8.014], [-1.954, 8.463, 8.089], [-8.111, 11.257, 9.856], [-10.07, 6.78, 9.855], [-1.977, 1.296, 9.86], [0.004, 5.782, 10.03], [-7.967, 5.682, 10.082], [-6.054, 7.068, 10.002], [-2.037, 6.987, 10.198], [-4.131, 5.674, 10.292], [-5.524, 3.435, 11.694], [-8.199, 10.275, 12.026], [-6.314, 8.483, 12.098], [-9.995, 7.483, 12.211], [-1.474, 1.63, 12.266], [0.401, 4.818, 12.214], [-7.892, 5.208, 12.573], [-1.718, 4.377, 12.753], [-4.344, 6.168, 12.783], [2.078, 4.088, 13.795], [-11.65, 5.861, 14.106], [-3.996, 2.572, 14.236], [-6.094, 4.763, 14.268], [-8.269, 6.933, 14.452], [-4.976, 9.897, 14.512], [-2.769, 7.761, 14.494], [-0.314, 5.511, 14.525], [-3.142, 5.21, 14.578], [-5.468, 7.382, 14.529], [-1.072, 2.898, 14.655], [-7.455, 9.288, 14.856], [-10.627, 7.822, 14.963], [2.194, 6.13, 14.997], [-3.715, 8.868, 16.634], [-7.131, 5.765, 16.65], [-9.91, 5.396, 16.662], [-1.541, 6.699, 16.679], [0.602, 4.374, 16.68], [-8.675, 10.572, 16.787], [-4.369, 6.211, 16.754], [-4.966, 3.639, 16.749], [-2.186, 4.011, 16.776], [1.163, 7.098, 16.837], [-9.218, 8.0, 16.887], [-6.497, 8.389, 16.852], [-0.037, 1.758, 16.883], [-3.242, 5.149, 18.96], [-2.65, 7.751, 18.947], [-5.42, 7.302, 18.978], [-6.052, 4.679, 18.933], [-4.796, 9.956, 18.944], [-7.571, 9.515, 19.021], [1.655, 3.358, 19.02], [-8.2, 6.848, 18.988], [-10.988, 6.415, 19.014], [2.256, 5.97, 19.011], [-0.489, 5.542, 18.96], [-1.117, 2.933, 19.002], [-3.9, 2.508, 18.99], [-4.332, 6.216, 21.197], [-3.718, 8.845, 21.181], [-6.493, 8.401, 21.205], [-7.132, 5.769, 21.216], [-9.905, 5.325, 21.202], [-8.687, 10.562, 21.247], [0.573, 4.456, 21.218], [-9.296, 7.961, 21.198], [-0.04, 1.811, 21.228], [1.209, 7.089, 21.215], [-1.564, 6.665, 21.207], [-2.187, 4.031, 21.205], [-4.961, 3.602, 21.185]]}}], "notes_on_the_results": {"notes": ["in cells 1, 2 and 3 the two interfaces together are rich in the semiconductor's anions, as the search could choose among a face's endings and add atoms; a real contact with fewer to draw on could have another barrier", "the search could add or remove atoms at the chemical potentials given, as if from a reservoir, and the interface energy includes what that gained; had the two crystals been their only source, with pure elements left over or the alloy's proportions shifted, the same cells would give 1.19 J/m², or less if those elements reacted in turn"]}, "run_times": ["structure search with the learned potential PET-MAD, 5 runs (91 to 193 atoms): 420 to 1,028 s each on 16 vCPUs (AMD EPYC).", "r²SCAN relaxation in our DFT code, 3 runs (171 to 193 atoms): 261 to 361 s each on 16 vCPUs (AMD EPYC, Intel Xeon).", "r²SCAN single point in our DFT code (193 atoms): 771 s on 60 vCPUs (Intel Xeon).", "r²SCAN single point in our DFT code, 2 runs (171 to 186 atoms): 172 to 210 s each on 16 vCPUs (AMD EPYC, Intel Xeon)."]}